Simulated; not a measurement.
{"formula": "Cs4Ca3InCl12", "space_group": "Im-3m", "property": "orbital make-up of the electronic states", "method": {"name": "r²SCAN+rVV10, with Löwdin's projections of the states", "program": "our DFT code", "known_error": "In our tests on 61 crystals, our DFT code and VASP agreed within 0.05 eV on a centre and 1 point on a share nine times in ten, but another choice of orbitals often changes a share by 10 to 60% of itself, and typically moves a centre by 0.1 eV, or by 0.3 for an early metal's d and 0.7 for a metal's p."}, "notes": ["Our DFT code projects the states on free atoms' orbitals, made orthogonal by Löwdin's method, and our own script averages over energy, so counts and shares are approximate.", "A shell's centre is the mean energy of the middle 80% of its filled states, over all its element's atoms, and its marks are the means around their 10% and 90% points. Its count includes its share of the bonds, so a formally empty shell has one too.", "Energies are from the valence-band top, and states are counted down to −17 eV. A shell may have gaps between its marks, so its centre is a mean and needn't be a level. Weight in a distant band can pull a mark far out, and the centre too.", "The shares of the highest filled and the lowest empty state are means over any states that are degenerate with them. Those within 0.3 eV can differ, since a flatter band nearby can outweigh that state.", "The rest of the states lies in shells that aren't named, such as most elements' outer s, or in no orbital, as between the atoms. Most metals' empty p shells aren't projected on, so their neighbours' counts and shares take in part of that weight.", "The empty d shell of Ca is projected on for the shares, and not for the counts.", "The empty d shell of Cs isn't projected on, so the other atoms' shares take in part of that weight.", "The d shell of Ca is wide enough to take in part of the neighbours' states, so its weight in the filled states can be too high.", "These states are calculated without spin–orbit coupling, which would split Cs 5p and In 5p.", "The remaining notes are on the crystal's structure and ground state.", "r²SCAN+rVV10 can choose the wrong magnetic order, or give one to a crystal that really has none."], "caution": "The crystal's structure or ground state is in some doubt; see the notes after the results.", "structure": {"cell": {"a": 10.762}, "sites": [["Cs", "8c", 0.25, 0.25, 0.25], ["Ca", "6b", 0, 0.5, 0.5], ["In", "2a", 0, 0, 0], ["Cl", "12d", 0.25, 0, 0.5], ["Cl", "12e", 0.2512, 0, 0]], "relaxed_in": "r²SCAN+rVV10", "starting_structure": "a calculated one from the Alexandria database"}, "values": {"filled_shells": {"Cs 5p": {"electrons_per_atom": 6.0, "centre_eV": -8.96, "lower_mark_eV": -9.0, "upper_mark_eV": -8.9}, "In 5s": {"electrons_per_atom": 1.3, "centre_eV": -4.27, "lower_mark_eV": -10.5, "upper_mark_eV": 0.0}, "In 5p": {"electrons_per_atom": 1.2, "centre_eV": null, "lower_mark_eV": null, "upper_mark_eV": -4.7}, "Cl 3p": {"electrons_per_atom": 5.7, "centre_eV": -4.05, "lower_mark_eV": -5.1, "upper_mark_eV": -3.4}}, "shares_within_0.3_eV_of_the_valence_band_top_percent": {"In 5s": 51, "Cl 3p": 33, "Ca 3d": 5, "the rest": 10}, "shares_within_0.3_eV_of_the_conduction_band_bottom_percent": {"In 5s": 55, "Cl 3p": 29, "Ca 3d": 5, "the rest": 11}, "shares_of_the_highest_filled_state_percent": {"In 5s": 52, "Cl 3p": 36, "Ca 3d": 3, "the rest": 9}, "shares_of_the_lowest_empty_state_percent": {"In 5s": 54, "Cl 3p": 27, "Ca 3d": 6, "the rest": 13}}, "ground_state": {"method": "r²SCAN+rVV10", "program": "our DFT code", "energy_above_hull_meV_per_atom": 47, "magnetic_order": "antiferromagnetic"}, "notes_on_the_results": {"notes": ["Part of In 5p lies far down, among the s bands, which pull its lower mark down to −16.4 eV, and can pull its centre too, which comes out at −8.91 eV, so neither is given as a value.", "The highest energy at which Cs 5p holds most of the states is −8.88 eV, and the next band begins 1.70 eV above that.", "The remaining notes are on the crystal's structure and ground state.", "In r²SCAN+rVV10, a gap as narrow as this crystal's is often half the real one, or less."]}, "run_times": {"this_property": ["Our DFT code, r²SCAN+rVV10 single point with density of states, 2 runs (40 atoms, 48 k-points, 196-point k-mesh for the density of states, spin-polarised): 8.4 to 13 min each on 16 vCPUs (Intel Xeon).", "Of these, the runs added for the analysis of the shells (methods run: r²SCAN+rVV10) used 2.2 vCPU-hours.", "Of these, the runs added for the analysis of the band edges (methods run: r²SCAN+rVV10) used 3.5 vCPU-hours.", "A calculation may also rest on runs that weren't added for it."]}}